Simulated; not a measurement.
{"formula": "Ti8Co2PdSb4", "space_group": "I-42m", "property": "relaxed structure and formation energy", "method": {"name": "r²SCAN", "program": "dft", "known_error": "On compounds other than oxides and halides in our tests, it missed measured formation enthalpies by 0.06 eV per atom and volumes by 1.6% on average. Its competing phases and elements may have used any of our builds. Put on one zero, their energies agreed within 0.13 meV per atom in nine of ten, but about one magnetic run in fifty ended in another state."}, "notes": ["A learned potential took the relaxation's first steps, and DFT finished it. No distortion of lower symmetry was looked for, except any that an order of spins or orbitals brings, so the crystal may be unstable against one.", "The values with spin–orbit coupling rest on a further run, with no atom moved and the spins started along c. All the others leave it out.", "The hull is built from a list of measured and predicted phases of these elements, in the same method. Most of those were relaxed by a learned potential and then loosely by DFT, which in a few left the potential's cell as it was.", "In our tests the cohesive energies of 22 transition metals missed by 0.4 eV per atom on average, and a compound carries its elements' errors in proportion.", "The states at the Fermi level are averaged over about 0.1 eV.", "Our list of phases has no other structure of this formula, so none was compared.", "r²SCAN puts the magnetic metals Cr, Fe and Co too low in energy beside many of their compounds, so one that has been made can seem unstable, most of all where that element is among its competing phases. In our tests, the formation energies of CoSb, Co₂P, Zr₂Co, HfCo₂, FeGe, FeSi and Cr₃Si lay about 0.1 to 0.2 eV per atom above measured ones, but those of Pt's alloys with Cr or Fe (CrPt₃, FePt, FePt₃ and Fe₃Pt) lay about as far below."], "caution": "Some of these results are doubtful; see the notes after them.", "structure": {"cell": {"a": 10.351, "c": 4.93}, "sites": [["Ti", "16j", 0.0774, 0.301, 0.2453], ["Co", "4c", 0, 0.5, 0], ["Pd", "2a", 0, 0, 0], ["Sb", "8i", 0.1519, 0.1519, 0.7202]], "relaxed_in": "r²SCAN", "before_relaxation": {"source": "a calculated one, made by putting other elements into a structure from the Materials Project or the Crystallography Open Database and relaxing it with the learned potential PET-OMat", "space_group": "I-42m", "cell": {"a": 10.43, "c": 4.909}, "sites": [["Ti", "16j", 0.0765, 0.302, 0.2458], ["Co", "4c", 0, 0.5, 0], ["Pd", "2a", 0, 0, 0], ["Sb", "8i", 0.1525, 0.1525, 0.7203]]}}, "values": {"formation_energy_eV_per_atom": -0.528, "energy_above_hull_meV_per_atom": 55, "cohesive_energy_eV_per_atom": 4.61, "band_gap_eV": 0.0, "states_at_fermi_level_per_eV_per_atom": 0.53, "unenhanced_sommerfeld_coefficient_mJ_per_K2_per_mol_of_atoms": 1.25, "density_g_per_cm3": 6.88, "volume_Å3_per_atom": 17.61, "magnetic_order": "antiferromagnetic", "kind_of_order_is_decided_in_this_method": true, "net_moment_μB_per_formula_unit": 0.0, "formation_energy_with_spin_orbit_eV_per_atom": -0.527, "band_gap_with_spin_orbit_eV": 0.0, "states_at_fermi_level_with_spin_orbit_per_eV_per_atom": 0.53, "dimensions_of_bonding": 3, "is_polar": false, "nearest_neighbours_Å": {"Co–Co": 2.47, "Ti–Co": 2.52, "Pd–Sb": 2.62}, "neighbours": {"Ti": "2 Co at 2.52 and 2.54 Å (58° apart), 4 Sb at 2.84 to 3.11 Å and 7 Ti at 2.90 to 3.27 Å", "Co": "2 Co at 2.47 Å and 8 Ti (4 at 2.52 and 4 at 2.54 Å)", "Pd": "4 Sb at 2.62 Å [tetrahedron, angles 106 to 116°]", "Sb": "1 Pd at 2.62 Å and 8 Ti at 2.84 to 3.11 Å"}, "shortest_distances_of_other_pairs_Å": {"Ti–Pd": 3.44, "Sb–Sb": 3.79}, "lowest_mixture_of_other_formulas": [{"formula": "Ti10PdSb5", "space_group": "I422", "share_of_atoms": 0.61, "formation_energy_eV_per_atom": -0.586, "structure_is_by_analogy": true}, {"formula": "TiCoSb", "space_group": "F-43m", "share_of_atoms": 0.229, "formation_energy_eV_per_atom": -0.658, "structure_is_from": "the Materials Project"}, {"formula": "TiCo", "space_group": "Pm-3m", "share_of_atoms": 0.114, "formation_energy_eV_per_atom": -0.408, "structure_is_from": "the Materials Project"}, {"formula": "Ti2Pd3", "space_group": "Cmcm", "share_of_atoms": 0.048, "formation_energy_eV_per_atom": -0.616, "structure_is_from": "the Materials Project"}], "energy_above_that_mixture_meV_per_atom": 55}, "notes_on_the_results": {"notes": ["The formation energy is relative to ω-Ti (lower in r²SCAN than its usual form), ferromagnetic fcc Co (lower in r²SCAN than its usual form), fcc Pd (ferromagnetic in r²SCAN, unlike the real metal; the moments lower that metal by about 10 meV per Pd atom) and rhombohedral Sb.", "DFT often gives a metal weak moments that the real one lacks, so this one's may not be real."]}, "run_times": {"relaxation_and_ground_state": ["The learned potential PET-OMat, first guess at the structure, which DFT may not use (15 atoms): 9 s on 4 vCPUs (Intel Xeon).", "r²SCAN single point, 5 runs (15 atoms): from 34 s (192 k-points, light settings) to 1.8 min (160 k-points, spin-polarised, light settings) on 4 vCPUs (Intel Xeon), summing to 5.3 min.", "r²SCAN single point, 6 runs (spin-polarised): from 35 s (15 atoms, 160 k-points, light settings) to 18 min (30 atoms, 96 k-points, light settings) on 16 vCPUs, summing to 24 min.", "r²SCAN relaxation, 3 runs (spin-polarised, 5 steps): from 29 s (15 atoms, 160 k-points) to 48 s (30 atoms, 72 k-points) on 16 vCPUs, summing to 1.9 min.", "r²SCAN single point with band energies (30 atoms, 160 k-points, bands at 72 k-points, spin-polarised): 88 s on 16 vCPUs (AMD EPYC).", "r²SCAN single point with density of states (30 atoms, 32 k-points, 256-point k-mesh for the density of states, spin-polarised): 31 s on 16 vCPUs (AMD EPYC).", "r²SCAN+SOC single point with density of states (30 atoms, 32 k-points, 256-point k-mesh for the density of states): 5.2 min on 16 vCPUs (Intel Xeon).", "Together these used 9.2 vCPU-hours."]}}